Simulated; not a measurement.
{"material": "amorphous SiO₂/largely crystalline HfO₂ with an oxide layer of 75% Ge and 25% In", "family": "dipole layers between amorphous silica and largely crystalline hafnia", "design": {"dopant": "In", "codopant": "Ge", "share": 75}, "added_cations_1e14_per_cm2": {"Ge": 5.44, "In": 1.81}, "method": "Learned potentials made this structure. NEP89 quenched the two films, and PET-MAD relaxed them, and then, with every mass set to 25 u, melted the middle of the stack at 5000 K, held it at 3200 K for 4.5 ps, cooled it to 1400 K in 9 ps and then to 100 K, and relaxed it. r²SCAN at 500 eV (PAW, Γ point, dipole correction) then relaxed it for up to 12 steps, towards 0.12 eV/Å. Atoms tagged 0 stayed where the potentials put them, and those tagged 2 moved as one body. The undoped stacks' and crystalline oxides' values were calculated beforehand in the DFT code, with the same PAW files. A threshold shift is the vacuum step of a blank, which is the same stack with a layer of HfO₂, less this stack's.", "check_against_measurements": "This method missed its check: for six elements, differences between mean shifts were 0.32 V off, where 0.25 was allowed and predicting no change gives 0.44. That supports a large change's direction, and not its size. The other quantities are unchecked. No measured shift was compared for Ge. No measured shift was compared for In.", "limits": "There is no silicon channel, gate metal or fixed charge, and the layer was put at the interface by hand. The potentials have no explicit long-range electrostatics. PET-MAD's energies favour large dipoles more than r²SCAN's do, so it probably exaggerates differences between layers. The slab's free faces can set its gap. The melt's height is fixed by an assumed volume for each oxide, which the added thickness mostly repeats.", "note": "This is one small glass. Its step scatters from glass to glass by 0.6 to 1.2 V, depending on the layer, so only the mean of many is a prediction. A state's shares are as the DFT code divides it among the atoms, and another division would give other shares.", "zero_of_the_shifts": "The blank only adds HfO₂ to HfO₂, which should shift nothing, yet its vacuum step lies 0.26 ± 0.05 V from that of the stack with no layer, for an unknown cause. So the zero of these shifts is unsure by about that much, and those from the blank were mostly more negative than the measured ones. This layer's mean shift is negative from the blank and positive from the stack with no layer, so the calculation doesn't show which way it moves a threshold.", "threshold_shift_of_all_cells_V": {"mean": -0.107, "standard_error": 0.071, "cells": 124, "mean_from_the_stack_with_no_layer": 0.168}, "r2SCAN": {"vacuum_step_hafnia_less_silica_eV": -2.02, "slab_gap_eV": 3.816, "highest_filled_state_shares": {"O": 0.96, "Si": 0.0, "Hf": 0.02, "Ge": 0.02, "In": 0.01}, "lowest_empty_state_shares": {"O": 0.54, "Si": 0.02, "Hf": 0.07, "Ge": 0.04, "In": 0.33}, "threshold_shift_V": 0.744, "largest_force_left_eV_per_angstrom": 0.063, "dopants": {"Ge": {"effective_coordination_number": 3.98, "oxygen_bond_angstrom": 1.745, "share_of_its_oxygens_on_Si": 0.52, "share_of_its_oxygens_on_Hf": 0.29}, "In": {"effective_coordination_number": 4.82, "oxygen_bond_angstrom": 2.138, "share_of_its_oxygens_on_Si": 0.38, "share_of_its_oxygens_on_Hf": 0.75}}, "Si_O_Si_bridges": 40, "oxygens_on_one_Si": 17, "O_O_bonds": 0}, "structure_from_the_learned_potentials": {"cell_angstrom": [10.5, 10.5, 29.0], "elements": "O O O O O O Si O Si Si Si O O O O O Si Si Si O O O O O O Si Si Si O O O Si O O O O Si O O O O Si O O O O Si Si O O Si Si O O Si O O O O O Si Si Si Si O O O Si O O O Si O O Hf O O Hf Hf Hf O O O Hf O O O O Hf O O O Hf O O Hf O O O O Hf O Hf O O Hf O O O O O O Hf Hf Hf O Hf Hf O O O Hf Hf O Hf O O O Hf O Hf O O O O O O O O Hf Hf O O Hf O Ge O O In O Ge Ge Ge O In O O O O O O O O O Ge Ge O", "tags": "01000110010010111010110110011101111010000110111101110000110000011010101022221112112112212212212122211122122221112211111112221112121121212122221111111111111111111111111", "positions_angstrom": [[2.609, 7.785, 8.119], [5.929, 2.342, 11.898], [5.663, 5.964, 8.336], [4.306, 8.141, 6.171], [8.296, 1.01, 6.008], [0.49, 7.348, 10.19], [9.078, 4.405, 10.994], [8.242, 5.737, 7.331], [5.286, 4.387, 8.27], [1.332, 4.656, 13.984], [10.488, 8.053, 6.285], [6.395, 3.799, 7.261], [2.052, 3.64, 15.055], [2.153, 3.563, 5.551], [5.123, 3.799, 9.753], [1.232, 9.724, 9.38], [2.681, 3.599, 11.6], [8.825, 5.439, 5.845], [1.225, 8.157, 8.966], [3.838, 4.085, 7.608], [8.706, 8.542, 15.309], [3.233, 2.073, 11.762], [0.274, 1.742, 5.841], [8.879, 3.678, 12.413], [8.92, 8.598, 11.252], [6.728, 1.001, 6.338], [0.624, 3.317, 6.085], [3.32, 6.665, 14.901], [8.083, 7.038, 9.424], [9.594, 0.475, 10.556], [6.477, 1.127, 7.966], [5.833, 0.166, 9.098], [8.055, 3.224, 14.832], [7.082, 10.06, 9.959], [4.773, 0.894, 10.046], [6.797, 8.0, 7.355], [0.986, 3.378, 9.213], [1.538, 8.068, 5.767], [9.853, 0.628, 8.036], [2.889, 5.972, 6.096], [6.051, 10.086, 5.914], [5.009, 4.878, 13.335], [1.162, 1.787, 9.435], [4.785, 4.361, 5.191], [3.26, 8.289, 15.137], [2.268, 3.97, 10.056], [9.426, 8.803, 16.746], [0.216, 0.493, 9.385], [9.567, 6.902, 5.547], [10.214, 3.894, 10.024], [8.32, 10.084, 11.035], [9.337, 7.257, 10.468], [9.976, 4.324, 5.515], [4.895, 9.647, 8.236], [7.15, 6.618, 8.148], [6.222, 2.207, 5.354], [3.823, 4.525, 12.276], [8.757, 2.103, 18.073], [7.487, 4.775, 5.082], [0.604, 3.731, 7.64], [3.409, 4.463, 6.074], [5.507, 8.925, 6.917], [6.265, 3.812, 5.64], [4.672, 1.34, 11.592], [2.061, 6.112, 14.04], [0.049, 7.833, 7.937], [6.256, 5.045, 12.292], [2.859, 7.511, 6.536], [7.723, 4.096, 10.14], [9.984, 9.557, 5.936], [7.784, 0.163, 12.445], [9.77, 0.587, 6.429], [8.752, 3.663, 21.904], [1.759, 8.914, 21.911], [7.002, 10.328, 22.389], [3.502, 1.268, 23.918], [0.083, 4.877, 20.128], [3.523, 0.554, 18.521], [1.717, 3.436, 19.848], [5.254, 2.415, 23.492], [4.869, 7.342, 18.496], [4.656, 6.283, 14.058], [3.508, 8.96, 23.869], [10.35, 0.876, 18.309], [2.68, 3.9, 18.019], [1.755, 6.192, 22.101], [7.005, 6.519, 23.913], [10.385, 10.11, 20.178], [7.004, 5.078, 22.388], [1.755, 3.665, 21.907], [1.987, 6.932, 18.928], [5.257, 3.661, 21.905], [3.503, 10.327, 22.393], [8.668, 7.583, 17.779], [8.754, 8.912, 21.907], [6.834, 6.281, 17.906], [0.005, 6.519, 23.916], [5.252, 0.941, 22.104], [7.004, 1.27, 23.914], [4.906, 0.065, 12.562], [10.314, 6.242, 18.316], [10.262, 7.581, 19.924], [8.753, 2.416, 23.489], [3.505, 3.71, 23.863], [7.929, 6.093, 14.01], [1.756, 7.664, 23.493], [1.754, 0.942, 22.103], [0.003, 1.27, 23.916], [3.506, 6.517, 23.914], [2.612, 1.738, 19.797], [8.566, 5.172, 18.438], [3.516, 4.71, 20.258], [0.004, 10.329, 22.392], [3.504, 5.078, 22.387], [8.638, 8.768, 19.755], [7.029, 10.119, 20.217], [5.441, 3.596, 19.865], [3.551, 5.806, 18.29], [7.018, 4.79, 20.364], [3.544, 9.624, 20.094], [6.316, 2.266, 16.796], [5.255, 7.664, 23.489], [1.754, 2.415, 23.491], [0.003, 8.96, 23.867], [5.467, 8.767, 19.777], [7.06, 7.521, 19.775], [8.654, 9.964, 18.022], [8.754, 0.939, 22.101], [1.496, 8.666, 19.85], [5.252, 8.913, 21.904], [6.919, 1.156, 18.31], [6.277, 0.093, 15.038], [5.255, 6.19, 22.099], [0.002, 2.35, 19.795], [7.002, 8.961, 23.864], [1.645, 9.963, 18.355], [7.004, 3.712, 23.865], [10.355, 10.191, 16.382], [0.001, 3.712, 23.862], [0.004, 5.08, 22.389], [8.755, 7.664, 23.492], [8.755, 6.191, 22.102], [0.419, 4.775, 17.156], [8.787, 3.588, 19.686], [6.494, 8.355, 13.475], [6.28, 3.815, 11.05], [0.338, 7.838, 16.92], [3.4, 0.064, 16.534], [1.741, 9.342, 16.223], [5.003, 1.85, 18.927], [7.369, 7.544, 14.761], [6.564, 3.55, 15.685], [6.413, 10.123, 13.389], [10.33, 4.922, 14.444], [5.027, 9.332, 16.038], [7.141, 2.365, 19.92], [3.33, 5.999, 16.361], [5.484, 9.989, 18.109], [9.283, 5.951, 11.403], [6.895, 5.128, 16.322], [6.314, 7.619, 16.222], [5.372, 4.842, 18.324], [1.158, 1.927, 17.199], [5.274, 3.751, 14.474], [1.533, 3.539, 16.701], [8.728, 4.542, 13.935], [1.388, 3.921, 12.539]]}, "structure_after_r2SCAN": {"cell_angstrom": [10.5, 10.5, 29.0], "elements": "O O O O O O Si O Si Si Si O O O O O Si Si Si O O O O O O Si Si Si O O O Si O O O O Si O O O O Si O O O O Si Si O O Si Si O O Si O O O O O Si Si Si Si O O O Si O O O Si O O Hf O O Hf Hf Hf O O O Hf O O O O Hf O O O Hf O O Hf O O O O Hf O Hf O O Hf O O O O O O Hf Hf Hf O Hf Hf O O O Hf Hf O Hf O O O Hf O Hf O O O O O O O O Hf Hf O O Hf O Ge O O In O Ge Ge Ge O In O O O O O O O O O Ge Ge O", "tags": "01000110010010111010110110011101111010000110111101110000110000011010101022221112112112212212212122211122122221112211111112221112121121212122221111111111111111111111111", "positions_angstrom": [[2.609, 7.785, 8.119], [5.863, 2.361, 11.909], [5.663, 5.964, 8.336], [4.306, 8.141, 6.171], [8.296, 1.01, 6.008], [0.48, 7.335, 10.191], [8.998, 4.409, 11.007], [8.242, 5.737, 7.331], [5.286, 4.387, 8.27], [1.161, 4.566, 14.033], [10.488, 8.053, 6.285], [6.395, 3.799, 7.261], [1.842, 3.574, 15.153], [2.153, 3.563, 5.551], [5.069, 3.822, 9.759], [1.198, 9.719, 9.398], [2.563, 3.582, 11.628], [8.825, 5.439, 5.845], [1.22, 8.153, 8.971], [3.838, 4.085, 7.608], [8.471, 8.528, 15.377], [3.17, 2.075, 11.75], [0.274, 1.742, 5.841], [8.741, 3.679, 12.421], [8.89, 8.577, 11.27], [6.728, 1.001, 6.338], [0.624, 3.317, 6.085], [3.109, 6.625, 14.957], [8.083, 7.028, 9.428], [9.538, 0.454, 10.572], [6.477, 1.127, 7.966], [5.818, 0.176, 9.098], [7.84, 3.204, 14.846], [7.04, 10.054, 9.982], [4.752, 0.927, 10.022], [6.797, 8.0, 7.355], [0.904, 3.371, 9.227], [1.538, 8.068, 5.767], [9.853, 0.628, 8.036], [2.889, 5.972, 6.096], [6.051, 10.086, 5.914], [4.839, 4.891, 13.365], [1.104, 1.788, 9.485], [4.785, 4.361, 5.191], [3.012, 8.248, 15.194], [2.147, 3.995, 10.1], [9.165, 8.797, 16.821], [0.171, 0.484, 9.408], [9.567, 6.902, 5.547], [10.088, 3.845, 10.005], [8.269, 10.057, 11.065], [9.329, 7.246, 10.48], [9.976, 4.324, 5.515], [4.895, 9.647, 8.236], [7.15, 6.618, 8.148], [6.222, 2.207, 5.354], [3.672, 4.549, 12.293], [8.481, 2.075, 18.161], [7.487, 4.775, 5.082], [0.604, 3.731, 7.64], [3.409, 4.463, 6.074], [5.507, 8.925, 6.917], [6.265, 3.812, 5.64], [4.618, 1.356, 11.57], [1.885, 6.022, 14.082], [0.049, 7.833, 7.937], [6.106, 5.068, 12.348], [2.859, 7.511, 6.536], [7.618, 4.18, 10.176], [9.984, 9.557, 5.936], [7.702, 0.093, 12.487], [9.77, 0.587, 6.429], [8.458, 3.628, 21.982], [1.465, 8.879, 21.989], [6.708, 10.293, 22.468], [3.208, 1.233, 23.997], [-0.198, 4.861, 20.217], [3.233, 0.561, 18.583], [1.43, 3.424, 19.924], [4.96, 2.38, 23.57], [4.591, 7.348, 18.548], [4.468, 6.274, 14.13], [3.214, 8.924, 23.948], [10.078, 0.862, 18.392], [2.424, 3.899, 18.103], [1.461, 6.157, 22.18], [6.711, 6.484, 23.992], [10.107, 10.092, 20.258], [6.71, 5.043, 22.466], [1.461, 3.629, 21.985], [1.725, 6.921, 19.02], [4.963, 3.626, 21.984], [3.21, 10.292, 22.471], [8.398, 7.555, 17.843], [8.46, 8.877, 21.986], [6.565, 6.268, 17.946], [-0.288, 6.484, 23.994], [4.959, 0.906, 22.182], [6.71, 1.234, 23.992], [4.823, 0.06, 12.52], [10.039, 6.222, 18.401], [9.988, 7.566, 20.002], [8.459, 2.381, 23.568], [3.212, 3.675, 23.942], [7.777, 6.066, 14.102], [1.462, 7.628, 23.572], [1.461, 0.907, 22.181], [-0.29, 1.235, 23.995], [3.212, 6.482, 23.993], [2.335, 1.729, 19.888], [8.287, 5.164, 18.538], [3.234, 4.7, 20.334], [-0.29, 10.294, 22.47], [3.211, 5.043, 22.466], [8.357, 8.735, 19.835], [6.749, 10.096, 20.294], [5.138, 3.587, 19.936], [3.285, 5.806, 18.358], [6.719, 4.759, 20.448], [3.266, 9.63, 20.168], [6.075, 2.232, 16.801], [4.961, 7.629, 23.568], [1.46, 2.38, 23.57], [-0.29, 8.925, 23.946], [5.188, 8.762, 19.838], [6.776, 7.51, 19.834], [8.416, 9.924, 18.095], [8.46, 0.904, 22.18], [1.225, 8.656, 19.921], [4.959, 8.878, 21.983], [6.625, 1.155, 18.354], [6.066, 0.044, 15.04], [4.961, 6.155, 22.178], [-0.285, 2.339, 19.877], [6.708, 8.926, 23.942], [1.372, 9.945, 18.423], [6.71, 3.677, 23.944], [10.103, 10.184, 16.452], [-0.293, 3.676, 23.941], [-0.29, 5.044, 22.467], [8.461, 7.629, 23.571], [8.461, 6.156, 22.18], [0.142, 4.732, 17.254], [8.492, 3.562, 19.766], [6.339, 8.312, 13.476], [6.183, 3.858, 11.088], [0.078, 7.836, 17.03], [3.144, 0.027, 16.598], [1.481, 9.315, 16.278], [4.716, 1.859, 18.937], [7.157, 7.516, 14.805], [6.348, 3.524, 15.701], [6.287, 10.08, 13.391], [10.156, 4.824, 14.49], [4.785, 9.328, 16.066], [6.835, 2.353, 19.968], [3.091, 5.968, 16.423], [5.227, 9.973, 18.161], [9.282, 5.94, 11.424], [6.655, 5.081, 16.397], [6.075, 7.6, 16.25], [5.103, 4.846, 18.404], [0.934, 1.909, 17.324], [5.07, 3.739, 14.488], [1.284, 3.522, 16.786], [8.549, 4.508, 13.956], [1.27, 3.815, 12.6]]}, "run_times": ["melt and quench of 2 cells with the learned potential PET-MAD, 64 runs (167 atoms): 2,345 to 8,513 s each on 4 vCPUs (AMD EPYC, Intel Xeon).", "r²SCAN relaxation, 126 runs (167 atoms): 116 to 744 s each on 16 vCPUs (AMD EPYC, Intel Xeon).", "HSE06 single point, 4 runs (167 atoms): 436 to 985 s each on 16 vCPUs (AMD EPYC, Intel Xeon).", "r²SCAN relaxation (167 atoms): 988 s on 16 vCPUs (Intel Xeon)."]}